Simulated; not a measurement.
{"formula": "NaZnGaF6", "space_group": "P-31c", "property": "band gap", "method": {"name": "HSE06, without phonons or spin–orbit coupling, but for the values that name the coupling", "program": "dft"}, "notes": ["HSE06's band edges were sought on its k-mesh, at points where the ground state's bands lie at or near their edges, and where its own levels pointed to a narrower gap. So a place that symmetry doesn't fix is usually taken from those bands, and is only rough.", "Coordinates of k are in the reciprocal axes of the conventional cell."], "values": {"band_gap_eV": 7.52, "gap_type": "indirect, but nearly direct", "valence_top_at": "near k = (0.34, 0.32, 0.44)", "conduction_bottom_at": "Γ", "least_direct_gap_eV": 7.55, "least_direct_gap_at": "Γ", "band_gap_with_spin_orbit_eV": 7.51}, "structure": {"cell": {"a": 5.196, "c": 9.619}, "sites": [["Na", "2b", 0, 0, 0], ["Zn", "2c", "1/3", "2/3", 0.25], ["Ga", "2d", "2/3", "1/3", 0.25], ["F", "12i", 0.0196, 0.3726, 0.6409]], "relaxed_in": "r²SCAN", "starting_structure": "a calculated one from the Alexandria database"}, "ground_state": {"method": "r²SCAN", "program": "dft", "energy_above_hull_meV_per_atom": 0, "band_gap_eV": 5.77, "magnetic_order": "none"}, "notes_on_the_results": {"notes": ["The gap with spin–orbit coupling is HSE06's, less the 0.01 eV that the coupling takes from the gap in r²SCAN on this structure."], "on_the_method": {"known_error": "In our tests on 19 halides to which it gave over 6 eV, HSE06 was 2 eV narrower than the measured gap on average."}}, "run_times": {"this_property": ["HSE06 single point with band energies (18 atoms, 32 k-points, bands at 1 k-point): 16 s on 16 vCPUs (AMD EPYC).", "r²SCAN+SOC single point with band energies (18 atoms, 48 k-points, with a search for the band edges over many further k-points): 15 s on 16 vCPUs (AMD EPYC).", "Together these used 8.3 vCPU-minutes.", "Of these, the runs added for a study of the band edges with spin–orbit coupling (methods run: r²SCAN+SOC) used 4.0 vCPU-minutes.", "A calculation may also rest on runs that weren't added for it."]}}